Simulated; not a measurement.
{"material": "amorphous SiO₂/largely crystalline HfO₂ with an oxide layer of 75% Ca and 25% Li", "family": "dipole layers between amorphous silica and largely crystalline hafnia", "design": {"dopant": "Ca", "codopant": "Li", "share": 25}, "added_cations_1e14_per_cm2": {"Ca": 5.44, "Li": 1.81}, "method": "Learned potentials made this structure. NEP89 quenched the two films, and PET-MAD relaxed them, and then, with every mass set to 25 u, melted the middle of the stack at 5000 K, held it at 3200 K for 4.5 ps, cooled it to 1400 K in 9 ps and then to 100 K, and relaxed it. r²SCAN at 500 eV (PAW, Γ point, dipole correction) then relaxed it for up to 12 steps, towards 0.12 eV/Å. Atoms tagged 0 stayed where the potentials put them, and those tagged 2 moved as one body. The undoped stacks' and crystalline oxides' values were calculated beforehand in the DFT code, with the same PAW files. A threshold shift is the vacuum step of a blank, which is the same stack with a layer of HfO₂, less this stack's.", "check_against_measurements": "This method missed its check: for six elements, differences between mean shifts were 0.32 V off, where 0.25 was allowed and predicting no change gives 0.44. That supports a large change's direction, and not its size. The other quantities are unchecked. No measured shift was compared for Ca. No measured shift was compared for Li.", "limits": "There is no silicon channel, gate metal or fixed charge, and the layer was put at the interface by hand. The potentials have no explicit long-range electrostatics. PET-MAD's energies favour large dipoles more than r²SCAN's do, so it probably exaggerates differences between layers. The slab's free faces can set its gap. The melt's height is fixed by an assumed volume for each oxide, which the added thickness mostly repeats.", "note": "This is one small glass. Its step scatters from glass to glass by 0.6 to 1.2 V, depending on the layer, so only the mean of many is a prediction. A state's shares are as the DFT code divides it among the atoms, and another division would give other shares.", "zero_of_the_shifts": "The blank only adds HfO₂ to HfO₂, which should shift nothing, yet its vacuum step lies 0.26 ± 0.05 V from that of the stack with no layer, for an unknown cause. So the zero of these shifts is unsure by about that much, and those from the blank were mostly more negative than the measured ones.", "threshold_shift_of_all_cells_V": {"mean": -0.834, "standard_error": 0.082, "cells": 124, "mean_from_the_stack_with_no_layer": -0.563}, "r2SCAN": {"vacuum_step_hafnia_less_silica_eV": -2.075, "slab_gap_eV": 3.157, "highest_filled_state_shares": {"O": 0.94, "Si": 0.05, "Hf": 0.0, "Ca": 0.01, "Li": 0.01}, "lowest_empty_state_shares": {"O": 0.44, "Si": 0.0, "Hf": 0.56, "Ca": 0.0, "Li": 0.0}, "threshold_shift_V": 0.4, "largest_force_left_eV_per_angstrom": 0.118, "dopants": {"Ca": {"effective_coordination_number": 5.24, "oxygen_bond_angstrom": 2.368, "share_of_its_oxygens_on_Si": 0.57, "share_of_its_oxygens_on_Hf": 0.48}, "Li": {"effective_coordination_number": 2.63, "oxygen_bond_angstrom": 1.902, "share_of_its_oxygens_on_Si": 0.83, "share_of_its_oxygens_on_Hf": 0.17}}, "Si_O_Si_bridges": 42, "oxygens_on_one_Si": 12, "O_O_bonds": 0}, "structure_from_the_learned_potentials": {"cell_angstrom": [10.5, 10.5, 29.0], "elements": "O O O Si O O O Si Si Si O O O O Si O O O O O O O O O O Si Si O O O Si Si O Si O O Si O O O Si Si Si O Si O O Si O O O O O O O O Si O Si O O Si Si O Si O Si Si O Si O O O Hf O O Hf O O Hf O O O Hf O O Hf Hf Hf O O Hf Hf O O O Hf Hf O O O O O O O Hf O Hf Hf Hf O O O O O O O Hf O O Hf O O Hf O Hf O O O Hf Hf O Hf O O O O O O O O Hf Hf O Ca Li Ca O O O Ca O Ca Ca O Li O Ca O", "tags": "100111011010110110000010100110101110001000001010011100100010110000110111221221111112122221112211212222122111121212221111221121111111212112222121111111111111111", "positions_angstrom": [[9.578, 3.574, 13.229], [8.244, 7.063, 5.5], [1.873, 1.411, 7.319], [4.644, 7.546, 12.41], [2.454, 2.304, 12.942], [2.172, 6.285, 10.562], [1.326, 9.439, 7.588], [7.367, 6.221, 11.196], [10.062, 2.861, 9.906], [7.905, 9.722, 8.795], [7.661, 4.801, 12.035], [9.821, 8.393, 6.778], [8.539, 7.233, 11.595], [1.177, 7.001, 13.116], [4.308, 3.884, 6.708], [0.841, 9.134, 11.761], [5.722, 3.092, 10.535], [9.495, 9.501, 9.125], [7.973, 9.884, 5.584], [5.726, 4.216, 5.985], [7.394, 2.097, 5.852], [3.8, 10.243, 7.813], [1.577, 4.627, 12.488], [7.485, 3.846, 7.901], [7.319, 5.81, 9.636], [7.238, 3.66, 6.288], [0.405, 1.994, 7.068], [0.96, 2.721, 10.701], [5.938, 6.861, 11.625], [1.698, 5.361, 8.055], [3.535, 1.117, 13.35], [2.68, 9.256, 8.436], [3.306, 3.799, 10.788], [2.369, 9.428, 11.453], [8.869, 2.387, 10.902], [7.784, 0.582, 7.914], [1.443, 4.853, 6.524], [3.001, 4.612, 6.014], [5.076, 3.853, 13.032], [8.394, 4.509, 5.51], [8.338, 4.94, 8.759], [3.43, 1.327, 7.708], [1.965, 6.646, 8.994], [0.536, 7.417, 9.051], [8.587, 9.371, 15.204], [4.382, 4.26, 8.312], [9.575, 4.399, 9.672], [0.031, 8.687, 8.18], [7.431, 8.528, 7.756], [2.419, 9.907, 9.902], [2.742, 10.286, 12.836], [4.824, 1.304, 12.353], [0.649, 3.451, 6.431], [0.347, 5.81, 5.721], [7.171, 2.399, 12.762], [4.195, 2.248, 6.621], [9.213, 5.822, 6.036], [9.158, 5.789, 7.663], [5.663, 2.674, 12.129], [9.852, 1.128, 6.188], [9.138, 8.384, 14.073], [2.082, 3.303, 11.714], [8.248, 0.815, 6.36], [3.086, 7.684, 8.375], [8.273, 8.459, 6.341], [10.147, 2.132, 8.464], [2.169, 6.138, 12.223], [4.356, 3.318, 9.663], [3.798, 1.894, 9.18], [8.434, 3.289, 12.198], [3.646, 8.39, 11.432], [7.198, 9.726, 10.205], [9.118, 1.053, 21.225], [5.194, 9.89, 21.925], [8.832, 1.351, 17.916], [3.92, 2.747, 23.123], [5.393, 6.21, 21.613], [1.096, 1.114, 17.513], [5.758, 9.416, 19.94], [2.988, 4.605, 19.118], [7.315, 10.212, 14.651], [1.495, 6.395, 19.672], [6.337, 3.312, 15.739], [2.814, 7.773, 22.869], [0.172, 6.042, 15.944], [1.026, 4.423, 21.43], [5.287, 2.677, 21.583], [7.748, 1.01, 22.761], [0.356, 6.419, 21.413], [9.444, 7.881, 20.829], [7.047, 5.734, 17.771], [6.22, 4.7, 14.427], [2.574, 4.426, 22.732], [3.375, 9.728, 23.318], [8.824, 3.969, 20.907], [7.203, 6.718, 20.413], [10.455, 2.621, 21.69], [2.136, 0.918, 19.308], [5.993, 8.159, 22.414], [6.842, 5.998, 23.11], [3.78, 4.33, 21.087], [6.308, 4.396, 21.206], [7.992, 5.554, 14.882], [8.708, 9.531, 22.723], [1.119, 8.368, 21.96], [1.042, 6.796, 17.623], [3.227, 2.556, 19.017], [7.104, 0.751, 18.957], [7.418, 4.475, 19.404], [7.969, 7.632, 22.284], [6.465, 2.728, 19.302], [9.116, 2.68, 23.242], [4.709, 6.11, 19.499], [1.443, 2.756, 23.295], [1.544, 6.182, 23.174], [1.098, 0.764, 21.754], [3.264, 9.912, 18.7], [7.757, 7.781, 18.595], [9.427, 6.742, 18.17], [5.165, 6.078, 15.283], [10.205, 9.86, 21.161], [3.847, 7.8, 21.211], [0.585, 9.966, 19.419], [5.024, 6.121, 17.207], [6.131, 0.067, 23.5], [8.983, 5.258, 16.57], [3.177, 7.045, 17.59], [1.331, 4.452, 17.915], [6.109, 0.628, 17.33], [4.236, 8.287, 19.145], [0.048, 2.859, 17.866], [0.783, 8.627, 16.966], [7.88, 4.324, 22.608], [8.332, 8.761, 16.717], [6.411, 0.949, 21.196], [8.45, 9.617, 19.137], [0.578, 2.347, 19.774], [6.641, 2.763, 23.091], [9.272, 6.056, 22.62], [3.797, 0.951, 21.247], [3.999, 6.038, 23.132], [10.063, 10.07, 17.608], [2.673, 1.146, 22.893], [5.752, 8.04, 17.729], [4.594, 2.281, 16.852], [0.363, 3.492, 14.46], [5.35, 9.621, 15.537], [9.757, 0.0, 15.541], [9.772, 3.394, 16.033], [8.971, 4.063, 18.321], [9.617, 6.163, 13.406], [3.683, 6.294, 12.808], [0.85, 9.008, 14.068], [7.267, 9.214, 12.347], [5.302, 8.506, 13.506], [10.024, 8.241, 10.835], [3.946, 0.981, 14.895], [8.016, 1.782, 15.663], [4.166, 4.387, 17.53]]}, "structure_after_r2SCAN": {"cell_angstrom": [10.5, 10.5, 29.0], "elements": "O O O Si O O O Si Si Si O O O O Si O O O O O O O O O O Si Si O O O Si Si O Si O O Si O O O Si Si Si O Si O O Si O O O O O O O O Si O Si O O Si Si O Si O Si Si O Si O O O Hf O O Hf O O Hf O O O Hf O O Hf Hf Hf O O Hf Hf O O O Hf Hf O O O O O O O Hf O Hf Hf Hf O O O O O O O Hf O O Hf O O Hf O Hf O O O Hf Hf O Hf O O O O O O O O Hf Hf O Ca Li Ca O O O Ca O Ca Ca O Li O Ca O", "tags": "100111011010110110000010100110101110001000001010011100100010110000110111221221111112122221112211212222122111121212221111221121111111212112222121111111111111111", "positions_angstrom": [[9.524, 3.65, 13.036], [8.244, 7.063, 5.5], [1.873, 1.411, 7.319], [4.588, 7.512, 12.346], [2.438, 2.234, 12.842], [2.14, 6.228, 10.542], [1.326, 9.439, 7.588], [7.313, 6.191, 11.127], [10.026, 2.849, 9.894], [7.905, 9.722, 8.795], [7.456, 4.737, 11.957], [9.821, 8.393, 6.778], [8.538, 7.132, 11.5], [1.261, 7.006, 13.107], [4.308, 3.884, 6.708], [0.768, 9.1, 11.705], [5.708, 3.042, 10.508], [9.495, 9.501, 9.125], [7.973, 9.884, 5.584], [5.726, 4.216, 5.985], [7.394, 2.097, 5.852], [3.8, 10.243, 7.813], [1.569, 4.591, 12.495], [7.485, 3.846, 7.901], [7.256, 5.796, 9.57], [7.238, 3.66, 6.288], [0.405, 1.994, 7.068], [0.912, 2.71, 10.699], [5.93, 6.912, 11.568], [1.698, 5.361, 8.055], [3.509, 1.048, 13.252], [2.68, 9.256, 8.436], [3.276, 3.808, 10.744], [2.3, 9.374, 11.418], [8.789, 2.339, 10.816], [7.784, 0.582, 7.914], [1.443, 4.853, 6.524], [3.001, 4.612, 6.014], [4.941, 3.647, 13.0], [8.394, 4.509, 5.51], [8.338, 4.94, 8.759], [3.43, 1.327, 7.708], [1.965, 6.646, 8.994], [0.536, 7.417, 9.051], [8.503, 9.369, 14.971], [4.382, 4.26, 8.312], [9.543, 4.401, 9.708], [0.031, 8.687, 8.18], [7.431, 8.528, 7.756], [2.403, 9.916, 9.896], [2.679, 10.22, 12.804], [4.797, 1.15, 12.23], [0.649, 3.451, 6.431], [0.347, 5.81, 5.721], [7.135, 2.355, 12.722], [4.195, 2.248, 6.621], [9.213, 5.822, 6.036], [9.158, 5.789, 7.663], [5.611, 2.541, 12.068], [9.852, 1.128, 6.188], [9.072, 8.372, 13.868], [2.065, 3.288, 11.669], [8.248, 0.815, 6.36], [3.086, 7.684, 8.375], [8.273, 8.459, 6.341], [10.147, 2.132, 8.464], [2.181, 6.095, 12.193], [4.346, 3.316, 9.647], [3.798, 1.894, 9.18], [8.346, 3.28, 12.081], [3.561, 8.324, 11.38], [7.174, 9.722, 10.186], [8.909, 0.987, 20.889], [4.986, 9.824, 21.59], [8.718, 1.294, 17.627], [3.712, 2.681, 22.787], [5.185, 6.144, 21.277], [0.968, 1.064, 17.212], [5.609, 9.327, 19.641], [2.834, 4.555, 18.781], [7.231, 10.194, 14.42], [1.341, 6.337, 19.354], [6.402, 3.416, 15.594], [2.605, 7.707, 22.534], [0.042, 5.965, 15.638], [0.817, 4.357, 21.094], [5.079, 2.611, 21.247], [7.539, 0.944, 22.425], [0.148, 6.353, 21.077], [9.244, 7.804, 20.483], [6.921, 5.716, 17.487], [6.185, 4.693, 14.169], [2.365, 4.36, 22.397], [3.166, 9.662, 22.982], [8.623, 3.892, 20.586], [7.027, 6.646, 20.101], [10.247, 2.555, 21.354], [2.008, 0.87, 18.997], [5.784, 8.093, 22.079], [6.634, 5.932, 22.774], [3.571, 4.264, 20.752], [6.1, 4.33, 20.87], [7.915, 5.635, 14.623], [8.499, 9.465, 22.388], [0.911, 8.302, 21.624], [0.908, 6.739, 17.296], [3.094, 2.51, 18.692], [7.011, 0.707, 18.69], [7.235, 4.422, 19.077], [7.76, 7.566, 21.949], [6.295, 2.67, 18.954], [8.908, 2.614, 22.907], [4.558, 6.042, 19.18], [1.234, 2.69, 22.959], [1.336, 6.116, 22.838], [0.889, 0.698, 21.419], [3.132, 9.859, 18.397], [7.642, 7.735, 18.329], [9.309, 6.699, 17.852], [5.106, 6.056, 14.985], [9.996, 9.794, 20.826], [3.639, 7.734, 20.876], [0.47, 9.901, 19.125], [4.907, 6.08, 16.887], [5.923, 0.001, 23.165], [8.842, 5.193, 16.289], [3.053, 7.011, 17.276], [1.176, 4.406, 17.597], [6.025, 0.559, 17.085], [4.082, 8.222, 18.819], [-0.095, 2.8, 17.562], [0.665, 8.577, 16.622], [7.671, 4.258, 22.272], [8.236, 8.781, 16.487], [6.202, 0.883, 20.86], [8.349, 9.572, 18.907], [0.432, 2.283, 19.467], [6.433, 2.697, 22.755], [9.064, 5.99, 22.285], [3.589, 0.885, 20.911], [3.79, 5.972, 22.796], [9.96, 10.026, 17.336], [2.464, 1.08, 22.558], [5.636, 7.991, 17.433], [4.598, 2.287, 16.646], [0.353, 3.535, 14.239], [5.291, 9.583, 15.421], [9.677, -0.001, 15.279], [9.661, 3.349, 15.744], [8.812, 3.995, 18.038], [9.673, 6.168, 13.288], [3.726, 6.181, 12.691], [0.795, 9.025, 14.008], [7.193, 9.101, 12.262], [5.196, 8.487, 13.442], [9.947, 8.245, 10.775], [3.945, 0.968, 14.787], [7.948, 1.767, 15.336], [4.01, 4.368, 17.196]]}, "run_times": ["melt and quench of 2 cells with the learned potential PET-MAD, 64 runs (159 atoms): 1,928 to 5,851 s each on 4 vCPUs (AMD EPYC, Intel Xeon).", "r²SCAN relaxation, 124 runs (159 atoms): 124 to 1,254 s each on 16 vCPUs (AMD EPYC, Intel Xeon).", "HSE06 single point, 4 runs (159 atoms): 362 to 1,818 s each on 16 vCPUs (AMD EPYC, Intel Xeon)."]}